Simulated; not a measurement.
{"formula": "SrGa2O4", "space_group": "P2_1/c", "property": "point defect", "of": {"defect": "Tb on Sr's site", "site": ["Sr", "4e", 0.4639, 0.7374, 0.151]}, "method": {"name": "HSE06 supercell at one k-point, with the atoms held where r²SCAN left them after a search in PBEsol, and corrected for its size, with the 4f electrons of Tb held in the core, as many as Tb³⁺ has", "program": "VASP 6.6.1, with our DFT code for the band gap and the permittivities, and pydefect 0.10.1 for the correction", "known_error": "This sort of defect wasn't checked systematically, but donors' levels deeper than 0.1 eV were 0.3 eV from measured ones on average, and anion vacancies' 0.5 eV; any level at which the 4f shell of Tb gains or loses an electron is missing, and so is any charge that needs one."}, "notes": ["Charges from +1 to −1 were calculated, in a supercell of 112 atoms whose images lie 12.3 Å apart. There, at one mean-value k-point, away from Γ, VASP relaxed eleven defect structures with PBEsol, and then, with r²SCAN, the best at each charge that the defect held. A relaxation stops, often at its first step in the second functional, once it is predicted to gain under 4 meV more in the first or 8 meV in the second, and that gain is counted. One that runs out of steps may have up to 50 meV left. The size correction (after Kumagai and Oba) uses a static permittivity of 8.4 to 11.0 by axis. Of two sites it is on the one that is lowest at a charge of +1, by 0.27 eV in PBEsol. Its other charges were started only there, and on another site its levels may differ.", "Only the nearest neighbours are listed, so longer bonds may be left out.", "The remaining notes are on the crystal's structure and ground state.", "The gap in r²SCAN is typically 20 to 30% too narrow, by our tests."], "caution": "Some of these results are doubtful; see the notes after them.", "structure": {"cell": {"a": 8.387, "b": 8.99, "c": 10.687, "beta": 93.98}, "sites": [["Sr", "4e", 0.0041, 0.2119, 0.3692], ["Sr", "4e", 0.4639, 0.7374, 0.151], ["Ga", "4e", 0.1777, 0.0559, 0.1402], ["Ga", "4e", 0.2201, 0.5645, 0.3697], ["Ga", "4e", 0.2945, 0.1078, 0.6206], ["Ga", "4e", 0.3043, 0.5948, 0.8901], ["O", "4e", 0.0212, 0.0114, 0.8203], ["O", "4e", 0.1524, 0.2439, 0.076], ["O", "4e", 0.2173, 0.5647, 0.0419], ["O", "4e", 0.2261, 0.7495, 0.2926], ["O", "4e", 0.2594, 0.5859, 0.5395], ["O", "4e", 0.2829, 0.0792, 0.2983], ["O", "4e", 0.3516, 0.0585, 0.7859], ["O", "4e", 0.4903, 0.161, 0.5669]], "relaxed_in": "r²SCAN", "starting_structure": "a calculated one from the Materials Project"}, "values": {"host_band_gap_eV": 4.93, "stable_charges": [1, 0], "transition_levels": [{"charges": "+1/0", "above_valence_band_eV": 4.88, "below_conduction_band_eV": 0.05, "kind": "shallow donor"}]}, "ground_state": {"method": "r²SCAN", "program": "our DFT code", "energy_above_hull_meV_per_atom": 0, "magnetic_order": "none"}, "notes_on_the_results": {"notes": ["VASP then ran HSE06 on two of the defect's structures and on the perfect cell, with the atoms held. Those are the states that were stable in r²SCAN or might become so, and the hybrid hasn't tested any other charge. The valence-band top is the perfect cell's highest level, moved by r²SCAN's step from its k-point to the true top, and the gap of 4.9 eV is HSE06's by our DFT code.", "As the Fermi level rises through the gap, the defect's charge goes from +1 to 0. (+1/0) is shallow: no deeper state of its electron was found, and a hydrogen-like model with a calculated band mass of 0.38 free-electron masses binds it by roughly 0.053 eV. No negative state was found to be stable in the gap.", "Counting from the valence-band top, the study from r²SCAN's energies, in the same gap, has (+1/0) shallow, about 0.053 eV from the conduction-band bottom by a hydrogen-like model.", "At a charge of +1, it has 6 O at 2.27 to 2.56 Å, where Sr had 6 O at 2.46 to 2.78 Å.", "In HSE06 some of the charge is in a band at a charge of 0, so that state is left out.", "The 4f electrons of Tb are held in the core, so any band edge, level or trapping that they would bring is left out. At a charge of −1 the extra electrons spread widely from each of the search's usual starting structures that settled in PBEsol, whose conduction band lies too low. So four distorted starting structures were relaxed again at a k-point where that band lies 0.52 eV higher. None gave a settled structure with those electrons localised in the gap. A DX centre isn't ruled out.", "These further numbers aren't settled. A state at a charge of 0 isn't counted, since some of the charge is in a band. If it is counted, then by HSE06's own states, at +1 and 0, (+1/0) lies 0.26 eV inside the conduction band. The energy of so spread an electron depends on the cell. At its one k-point, the perfect crystal's lowest empty level lies 0.50 eV above the conduction-band bottom, and the electron gains up to 0.08 eV by exchange with itself.", "A shallow level's depth isn't the hybrid's own, since the model takes its mass and permittivity from the study in r²SCAN. HSE06 often makes so wide a gap too narrow, by a few tenths of an eV or, in the widest, by over 2 eV, so levels may lie further from one edge or both than is given, and one just inside the true gap may be missed."]}, "run_times": {"this_property": ["Our DFT code, r²SCAN single point (56 atoms, 12 k-points): 14 s on 16 vCPUs (AMD EPYC).", "Our DFT code, HSE06 single point (56 atoms, 8 k-points): 3.0 min on 32 vCPUs (AMD EPYC).", "Our DFT code, r²SCAN single point with band energies (56 atoms, 30 k-points, bands at 4 k-points): 21 s on 16 vCPUs (AMD EPYC).", "Our DFT code, r²SCAN DFPT Γ-point phonons, permittivity and Born charges with their ground state (56 atoms, 12 k-points, further k-points of its own for the field's response): 7.0 min on 16 vCPUs (AMD EPYC).", "pydefect, finite-size charge corrections, 11 runs: 2 to 3 s each on 4 vCPUs, summing to 29 s.", "Its runs, timed or not, include those on the perfect crystal, and the semilocal search for the defect's structures."]}}